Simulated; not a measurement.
{"formula": "C7H16F3NO3S", "space_group": "P-1", "property": "effective masses", "method": {"name": "r²SCAN+rVV10 without spin–orbit coupling or phonons, as the bare bands' conductivity masses, averaged over each edge's carriers at 300 K", "program": "The DFT code and BoltzTraP2 26.3.1"}, "notes": ["A carrier's mass is the harmonic mean over directions.", "The distance to the next band is the least at one k-point, among the states within 0.1 eV of the edge.", "A density-of-states mass gives the effective density of states at 300 K, and can lie under the conductivity mass where a band isn't parabolic.", "Values are capped at 50 mₑ. A heavier mass is only rough, and the interpolation's noise can make it far too light.", "Coordinates of k are in the reciprocal axes of the conventional cell.", "The remaining notes are on the crystal's structure and ground state.", "In a crystal of molecules, the gap in r²SCAN+rVV10 was typically 35 to 45% narrower than by G₀W₀ in our tests."], "caution": "Some of these results are doubtful; see the notes after them.", "values": {"electron_mass_mₑ": 1.1, "electron_masses_by_direction_mₑ": {"at 9° from [01−1]": 0.95, "at 12° from [1−1−1]": 1.0, "at 17° from [111]": 1.6}, "electron_density_of_states_mass_mₑ": 1.1, "effective_density_of_conduction_states_at_300_K_per_cm3": 3e+19, "conduction_bottom_at": "Γ", "distance_to_the_next_conduction_band_eV": 0.66, "hole_mass_mₑ": 38, "hole_masses_by_direction_mₑ": {"at 2° from c": 13, "at 2° from the normal to the ac plane": "over 50", "normal to the bc plane": "over 50"}, "hole_density_of_states_mass_mₑ": 17, "effective_density_of_valence_states_at_300_K_per_cm3": 1.7e+21, "valence_top_at": "zone-boundary point k = (0, 0, 0.5)", "distance_to_the_next_valence_band_eV": 0.07}, "structure": {"cell": {"a": 7.663, "b": 8.558, "c": 8.741, "alpha": 89.52, "beta": 93.59, "gamma": 90.39}, "sites": [["C", "2i", 0.1142, 0.2513, 0.2335], ["C", "2i", 0.218, 0.3997, 0.7462], ["C", "2i", 0.2189, 0.7899, 0.3855], ["C", "2i", 0.2534, 0.7483, 0.1029], ["C", "2i", 0.2842, 0.1212, 0.8306], ["C", "2i", 0.3377, 0.8066, 0.2534], ["C", "2i", 0.355, 0.2855, 0.8111], ["H", "2i", 0.1111, 0.4053, 0.8225], ["H", "2i", 0.1013, 0.8591, 0.3617], ["H", "2i", 0.1315, 0.8113, 0.0787], ["H", "2i", 0.1755, 0.1242, 0.905], ["H", "2i", 0.1644, 0.3626, 0.6334], ["H", "2i", 0.1803, 0.6679, 0.4008], ["H", "2i", 0.2366, 0.0734, 0.7199], ["H", "2i", 0.222, 0.6238, 0.1103], ["H", "2i", 0.2729, 0.517, 0.7351], ["H", "2i", 0.2835, 0.8324, 0.4921], ["H", "2i", 0.335, 0.7679, 0.0067], ["H", "2i", 0.3821, 0.0421, 0.8828], ["H", "2i", 0.379, 0.928, 0.2426], ["H", "2i", 0.4125, 0.328, 0.9203], ["H", "2i", 0.4465, 0.2387, 0.5996], ["H", "2i", 0.4644, 0.6019, 0.3202], ["O", "2i", 0.3507, 0.1428, 0.4311], ["O", "2i", 0.367, 0.4176, 0.3609], ["O", "2i", 0.4407, 0.2173, 0.1761], ["N", "2i", 0.499, 0.2842, 0.7019], ["S", "2i", 0.345, 0.2577, 0.3071], ["F", "2i", 0.0073, 0.2886, 0.3422], ["F", "2i", 0.0702, 0.1082, 0.1824], ["F", "2i", 0.0873, 0.3524, 0.1162]], "relaxed_in": "r²SCAN+rVV10", "starting_structure": "a measured one from the Crystallography Open Database"}, "ground_state": {"method": "r²SCAN+rVV10", "program": "dft", "energy_above_hull_meV_per_atom": 180, "magnetic_order": "none"}, "notes_on_the_results": {"notes": ["Holes, whose edge lies at the zone-boundary point k = (0, 0, 0.5): 13.4 mₑ at 2° from c, 310 at 2° from the normal to the ac plane and 4700 normal to the bc plane, with a harmonic mean of 38.4. Their density-of-states mass, with all bands and valleys, is 16.9 mₑ. At the edge's own wavevector, the next band lies 0.10 eV lower. Among the states within 0.1 eV of the edge, that vertical distance falls to about 0.07 eV.", "The remaining notes are on the crystal's structure and ground state.", "Its volume ends 8% smaller than in the measured structure from which it began. The calculation leaves out thermal and zero-point expansion."], "on_the_method": {"known_error": "We have no test on crystals of molecules or on bands as narrow as its holes', whose masses depend strongly on the functional, and whose real carriers often hop as small polarons."}}, "run_times": {"this_property": ["r²SCAN+rVV10 single point with band energies, 5 runs (62 atoms, 16 k-points): from 18 s (bands at 50 k-points) to 47 s (bands at 320 k-points) on 16 vCPUs, summing to 3.1 min.", "BoltzTraP2, band interpolation and Boltzmann transport (62 atoms, 4 bands, 567 irreducible k-points): 5 s on 4 vCPUs (AMD EPYC).", "Together these used 50 vCPU-minutes."]}}